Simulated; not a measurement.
{"formula": "Mg3Zn2", "space_group": "Immm", "property": "electric field gradients and quadrupole couplings", "method": {"name": "r²SCAN", "program": "dft", "known_error": "In our tests on 74 crystals, 83 quadrupole couplings of various elements lay typically 10% from the measured ones, and within 25% four times in five, though small ones can be far off."}, "notes": ["The gradients are for atoms at rest. Vzz is the tensor's principal value of largest size. A coupling is the size of eQVzz/h, for the isotope's tabulated quadrupole moment Q (Stone, IAEA, INDC(NDS)-0833, 2021). A site's number counts its element's sites in the structure's order."], "caution": "Some of these results are doubtful; see the notes after them.", "structure": {"cell": {"a": 4.451, "b": 5.516, "c": 7.767}, "sites": [["Mg", "2a", 0, 0, 0], ["Mg", "4j", 0.5, 0, 0.3061], ["Zn", "4h", 0, 0.2236, 0.5]], "relaxed_in": "r²SCAN", "starting_structure": "a calculated one from the Alexandria database"}, "values": {"sites": {"Mg1": {"Vzz_1e21_V_per_m2": 2.18, "asymmetry": 0.19, "isotope": "25Mg", "quadrupole_coupling_size_MHz": 10.5, "highest_NQR_line_MHz": 3.12}, "Mg2": {"Vzz_1e21_V_per_m2": -0.62, "asymmetry": 0.61, "isotope": "25Mg", "quadrupole_coupling_size_MHz": 3.0, "highest_NQR_line_MHz": 0.846}, "Zn": {"Vzz_1e21_V_per_m2": 2.32, "asymmetry": 0.27, "Vzz_axis": "along c", "isotope": "67Zn", "quadrupole_coupling_size_MHz": 6.84, "highest_NQR_line_MHz": 2.02}}}, "ground_state": {"method": "r²SCAN", "program": "dft", "energy_above_hull_meV_per_atom": 39, "magnetic_order": "none"}, "notes_on_the_results": {"notes": ["At Zn, a coarser mesh of k-points changes the gradient by 5%.", "At Mg1 and Mg2, a coarser mesh of k-points may change the gradient by up to a quarter, or by 0.04 × 10²¹ V/m² where it is small.", "The remaining notes are on the crystal's structure and ground state.", "Another structure of this formula, one built by analogy with a form of Ca₃Cd₂, in space group P4_2/mnm, lies 35 meV per atom below the crystal."]}, "run_times": {"this_property": ["r²SCAN single point with electric field gradients (5 atoms, 4,320 k-points): 18 s on 16 vCPUs (AMD EPYC).", "r²SCAN single point with electric field gradients (5 atoms, 2,025 k-points): 21 s on 4 vCPUs (AMD EPYC).", "Together these used 6.2 vCPU-minutes."]}}